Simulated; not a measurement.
{"formula": "CuMg(SO4)2", "space_group": "P2_1/c", "property": "Bader charges", "method": {"name": "r²SCAN+U (U = 3 eV on Cu), with Bader's analysis of the density", "program": "our DFT code", "known_error": "In our tests on over 100 crystals, our DFT code's and VASP's mean charges of an element differed by 0.01 e in the median, and by about 0.3 e at most, in perchlorates, where our DFT code's match a calculation with all the electrons."}, "notes": ["Sites are numbered by element in the order of the structure's list, and are given only where an element's atoms differ by 0.05 e or more.", "A Bader charge is not an oxidation state: in a salt it's usually smaller, and in an alloy it also counts how the atoms share the space.", "Our own script averages the atoms' charges, and gives any maximum of the density on a bond between two like atoms of a non-metal or metalloid to those atoms.", "The remaining notes are on the crystal's structure and ground state.", "In our tests on ten oxides and oxychlorides of divalent Cu, the gap in r²SCAN with a U missed measured ones by 0.4 eV on average, and was from 1.0 too narrow to 0.4 too wide.", "r²SCAN+U can choose the wrong magnetic order, or give one to a crystal that really has none."], "structure": {"cell": {"a": 4.876, "b": 8.424, "c": 7.923, "beta": 121.84}, "sites": [["Cu", "2a", 0, 0, 0], ["Mg", "2d", 0.5, 0, 0.5], ["S", "4e", 0.1872, 0.1823, 0.7274], ["O", "4e", 0.1249, 0.638, 0.9444], ["O", "4e", 0.1922, 0.1382, 0.2444], ["O", "4e", 0.2393, 0.121, 0.9166], ["O", "4e", 0.4552, 0.1298, 0.7074]], "relaxed_in": "r²SCAN+U (U = 3 eV on Cu)", "starting_structure": "a calculated one from the Open Quantum Materials Database"}, "values": {"mean_charges_e": {"Cu": 1.36, "Mg": 1.79, "S": 4.12, "O": -1.42}, "charges_of_unlike_sites_e": {"O1": -1.46, "O2": -1.4, "O3": -1.38, "O4": -1.45}, "mean_basin_volumes_Å3": {"Cu": 10.3, "Mg": 4.7, "S": 3.4, "O": 14.5}}, "ground_state": {"method": "r²SCAN+U", "program": "our DFT code", "energy_above_hull_meV_per_atom": 0, "magnetic_order": "antiferromagnetic"}, "run_times": {"this_property": ["Our DFT code, r²SCAN+U single point with Bader charges (24 atoms, 144 k-points, spin-polarised): 65 s on 16 vCPUs (AMD EPYC)."]}}